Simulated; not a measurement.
{"property": "capture of carriers at a defect's level", "host": "monoclinic HfO₂", "formula": "HfO2", "space_group": "P2_1/c", "defect": "S on a site of O next to Sn on a site of Hf", "symbol": "S_O–Sn_Hf", "level": "(-1/-2)", "lies_on": "site 2 of O's 2 kinds (3 Hf at a mean 2.08 Å in the crystal)", "method": "Every value is calculated by DFT, and not measured, in our plane-wave PAW DFT code. Each is under its method's name: the screened hybrid HSE06; DD-r²SCAN, which is r²SCAN with a share of 1/ε∞ = 0.22 of unscreened exact exchange; the middle-range hybrid HISS; or plain r²SCAN, whose gap is too narrow. The cell has 144 sites, on r²SCAN's lattice, with one mean-value k-point and smooth cutoffs centred on 510 eV (HSE06 and HISS) and 540 eV (DD-r²SCAN and r²SCAN). Each charge's start came from a search of many sites, shapes and spins in r²SCAN and HSE06, on an earlier build. HSE06 relaxed those starts. To find two states that a downhill path joins, one charge's structure is then given the other charge and relaxed. Each method relaxed both states at those spins, and followed each along the line through the minima, with closed shells kept unpolarised. Lower electronic states were searched for at both minima's structures, and not at the other points. The points take a looser SCF tolerance than the default, which moved a test's energy by under 0.2 meV. Where the carrier leaves its orbital on the defect, the difference of the two curves is extended as a straight line. Levels have Kumagai and Oba's correction (Phys. Rev. B 89, 195205), and count from that method's own band edges. The ions beyond the cell are added, as a second vibration that a point charge displaces, to the relaxation energies, Huang–Rhys factors, light, barriers and cross-sections. Cross-sections follow Alkauskas, Yan and Van de Walle (Phys. Rev. B 90, 075202), on each method's anharmonic curves. All take HSE06's electron–phonon coupling with the bands within 26 meV of the edge, uncorrected for the cell's charge, and a point charge's Sommerfeld factor at HSE06's harmonic mean mass. That analysis is by our own code. There is no spin–orbit coupling, dispersion term, vibrational entropy or narrowing of the gap by vibrations.", "lab_check": {"result": "This kind missed most of the marks that were set before it was compared with measurements. Only its levels passed. The figures are HSE06's, mostly for Si, Ge and GaN, and no gate oxide or silicon nitride was checked.", "levels": "Passed in HSE06 and DD-r²SCAN, and missed in the other two. 55 of 57 were found, and missed by 0.13 eV on average (10% of the gap), and by up to 0.67. DD-r²SCAN's missed by 0.13, HISS's by 0.18 and r²SCAN's by 0.28. Differences within a host missed by 0.14 eV, which is 90% of their mean size, though those over 0.2 eV had the right sign in 93% of pairs. The only three in oxides (Ga₂O₃ and ZnO) were all about 0.4 eV too shallow (34 to 71% of their depth). HSE06's gaps of GaN and AlN are 8% too narrow, and the other hybrids' 5 to 16% too wide. Oxides' gaps may be further off.", "relaxation_energies": "Missed. 20 were too large by 0.17 eV on average (53% of the measured mean), as an offset and not a factor, and the other hybrids' were larger still. In GaN about 0.07 eV of that comes from how the measured ones are defined. Changes within a host were good to 28%, and those over 0.1 eV had the right sign in 96% of pairs. Ten phonon energies were 37% too low, largely as they leave out the ions beyond the cell.", "light": "Missed. All 16 energies were too low, by 0.45 eV on average (17%; DD-r²SCAN's missed by 12% and HISS's by 11%) and by up to 1.3 in ZnO, though changes over 0.2 eV within a host all had the right sign. Ten widths in GaN were within 11% on average, but their order was unreliable.", "cross_sections": "Missed badly. 30 of 44 got a value. The 16 that release under three times their relaxation energy were off by a median factor of 10, and by up to 10⁵. The other 14 were off by a median factor of about 6,000, and by up to 10¹⁰ or more, nearly all too low, as were all 7 at attractive centres.", "barriers": "Missed. The cross-sections' own had a value for only 11, which missed by 0.02 eV on average, or as much as their size. Of the 16 classical barriers on the curves, 8 were under 0.1 eV, and the rest were 0.12 to 2.3 eV. So a high barrier or a small cross-section here doesn't show that the real capture is slow."}, "known_error": "A random sample, of 69 levels of 25 defects, was repeated in HSE06 in a cell about twice as large, at one k-point. In gaps over 2 eV the levels moved by 0.3% of the gap on average, the relaxation energies by 1.5% of their mean and the barriers by 5% of theirs. In narrower gaps those were 1.3%, 7% and 27%, the last mostly in a few cases. Cross-sections typically moved under twofold, but at worst by over 10⁵ (in Ge). By the later, fuller set of those repeats, about one in nine distances between the minima, and one in seven Huang–Rhys factors, moved by 10% or more. Searching 26 crossings in all coordinates changed their barriers by about 20% of their mean, and lowered 5 by over 0.1 eV. In a small cell, VASP's HSE06 repeated 172 sums of the two relaxation energies to 0.3% of their mean in the wider gaps, and to 0.5% in the narrower. In one more it ended in another electronic state, and was 55% higher. A barrier that rests on an extended curve is rough. Searching 61 defects again, with three times the random moves, found a lower state at 7 of their 183 stable charges (4%).", "definitions": "Q is the mass-weighted distance along the straight line from the higher charge's minimum (x = 0) to the lower's (x = 1). A charge's relaxation energy is its energy at the other's structure above its own minimum. Its phonon energy is from the cell's curvature along Q about that minimum, and its Huang–Rhys factor counts the phonons in its relaxation. A barrier on the curves is the least classical energy at which the two states meet, with the carrier at its band's edge. Tunnelling or a crossing off the line can make a real activation energy far lower, and a repulsive centre's field adds to it. Marcus's is (released − λ)²/4λ, for the mean relaxation energy λ, where the two are within twofold. A capture is inverted if it releases more than the final charge's relaxation energy. Light's energies are vertical ones, between the level and that band's edge. They're given where they lie in the gap and both charges keep the carrier on the defect, and don't show that it glows. A width is at half height, for a Gaussian. It takes one vibration along the line for all those in the cell, and so is narrower than they would give wherever soft and stiff ones both take part. A cross-section is for direct capture by many phonons alone, into one final structure, and is the coefficient over √(3kT/m), with the density-of-states mass. It leaves out capture through excited or hydrogen-like states, other vibrations, Auger capture and light, so a real one can be far larger. The carrier is taken to be in its band, though many oxides trap holes by themselves. A host's atom between the sites, with an empty site beside it, has sometimes just swung aside by about 1 Å, with its bonds whole. A small v is a vacancy.", "notes_with_values_in_HSE06_unless_they_name_another_method": ["In this host HSE06 traps a hole with no defect, about 0.11 eV from its band's edge. So a defect binds one only by as much as its level is deeper than that.", "Some of these results are doubtful; see the notes after them."], "band_gap_eV": {"HSE06": 5.72, "DD-r²SCAN": 6.58, "HISS": 6.58, "r²SCAN": 4.59}, "level_above_valence_band_eV": {"HSE06": 4.16, "DD-r²SCAN": 4.72, "HISS": 4.88, "r²SCAN": 3.45}, "distance_between_the_minima_u½Å": {"HSE06": 2.1, "DD-r²SCAN": 2.19, "HISS": 2.24, "r²SCAN": 2.02}, "longest_move_of_an_atom_Å": {"HSE06": 0.19, "DD-r²SCAN": 0.2, "HISS": 0.21, "r²SCAN": 0.18}, "part_of_each_relaxation_energy_from_ions_beyond_the_cell_eV": 0.28, "states": [{"charge": -1, "net_spin_μB": 1, "structure_in_HSE06": "One Sn lies on a 7-fold site of Hf, with 6 O at 2.07 to 2.65 Å and 1 S at 2.50 Å. One S lies 0.68 Å from a 3-fold site of O, with 2 Hf at 2.38 to 2.40 Å, 1 Sn at 2.50 Å and 8 O at 2.68 to 3.02 Å. Those two atoms are 2.50 Å apart.", "relaxation_energy_eV": {"HSE06": 1.05, "DD-r²SCAN": 1.11, "HISS": 1.17, "r²SCAN": 0.97}, "phonon_energy_meV": {"HSE06": 39, "DD-r²SCAN": 39, "HISS": 40, "r²SCAN": 38}, "Huang_Rhys_factor": {"HSE06": 23.0, "DD-r²SCAN": 24.0, "HISS": 26.0, "r²SCAN": 21.0}}, {"charge": -2, "net_spin_μB": 0, "structure_in_HSE06": "One Sn lies on a 7-fold site of Hf, with 6 O at 2.14 to 2.70 Å and 1 S at 2.65 Å. One S lies 0.86 Å from a 3-fold site of O, with 3 Hf at 2.39 to 2.89 Å, 1 Sn at 2.65 Å and 8 O at 2.65 to 3.04 Å. Those two atoms are 2.65 Å apart. Only an atom's twelve nearest neighbours are counted, and others may be as near as the last.", "relaxation_energy_eV": {"HSE06": 1.01, "DD-r²SCAN": 1.07, "HISS": 1.13, "r²SCAN": 0.91}, "phonon_energy_meV": {"HSE06": 38, "DD-r²SCAN": 37, "HISS": 38, "r²SCAN": 37}, "Huang_Rhys_factor": {"HSE06": 23.0, "DD-r²SCAN": 24.0, "HISS": 26.0, "r²SCAN": 20.0}}], "electron_capture": {"reaction": "S_O–Sn_Hf(-1) + e⁻ → S_O–Sn_Hf(-2)", "centre": "repulsive", "energy_released_eV": {"HSE06": 1.56, "DD-r²SCAN": 1.86, "HISS": 1.69, "r²SCAN": 1.13}, "barrier_on_the_curves_eV": {"HSE06": 0.09, "HISS": 0.08, "r²SCAN": 0.02}, "Marcus's_barrier_eV": {"HSE06": 0.07, "DD-r²SCAN": 0.14, "HISS": 0.06, "r²SCAN": 0.01}, "emitted_light_eV": {"HSE06": 0.54, "DD-r²SCAN": 0.79, "HISS": 0.56, "r²SCAN": 0.22}, "its_width_at_0_K_eV": {"DD-r²SCAN": 0.53}, "absorbed_light_that_frees_the_carrier_eV": {"HSE06": 2.6, "DD-r²SCAN": 2.96, "HISS": 2.86, "r²SCAN": 2.1}, "direct_multiphonon_cross_section_at_300_K_cm²": {"HSE06": 3.8e-17, "DD-r²SCAN": 5.4e-18, "HISS": 4.3e-17, "r²SCAN": 1.8e-16}, "its_range_among_the_hybrids_in_decades": 0.9, "in_HSE06": {"coupling_eV_per_u½Å": 0.048, "coupling_taken_at": "S_O–Sn_Hf(-2)", "Sommerfeld_factor_at_300_K": 0.009, "coefficient_at_300_K_cm³_per_s": 3.5e-10, "cross_section_cm²": {"150 K": 6.5e-18, "450 K": 9.8e-17}, "its_activation_energy_near_300_K_eV": 0.06}}, "hole_capture": {"reaction": "S_O–Sn_Hf(-2) + h⁺ → S_O–Sn_Hf(-1)", "centre": "attractive", "energy_released_eV": {"HSE06": 4.16, "DD-r²SCAN": 4.72, "HISS": 4.88, "r²SCAN": 3.45}, "barrier_rests_on_an_extended_curve_in": "HSE06, DD-r²SCAN and HISS", "barrier_on_the_curves_eV": {"HSE06": "over 2.5", "DD-r²SCAN": "over 2.5", "HISS": "over 2.5"}, "Marcus's_barrier_eV": {"HSE06": 2.38, "DD-r²SCAN": "over 2.5", "HISS": "over 2.5", "r²SCAN": 1.68}, "emitted_light_eV": {"HSE06": 3.12, "DD-r²SCAN": 3.62, "HISS": 3.72, "r²SCAN": 2.48}, "its_width_at_0_K_eV": {"HSE06": 0.53, "DD-r²SCAN": 0.54, "HISS": 0.56, "r²SCAN": 0.52}, "absorbed_light_that_frees_the_carrier_eV": {"HSE06": 5.18, "DD-r²SCAN": 5.79, "HISS": 6.02, "r²SCAN": 4.36}, "doubts_on_the_cross_section": "In HSE06 the capture releases over three times its relaxation energy, where one vibration gives far too little, and other routes usually take over. The coupling along the line is very weak, as it is where symmetry forbids it, so other vibrations, or a band just past the edge, may carry the capture. An attractive centre often captures much faster through its hydrogen-like states.", "direct_multiphonon_cross_section_at_300_K_cm²": {"HSE06": "under 1e-24", "DD-r²SCAN": "under 1e-24", "HISS": "under 1e-24", "r²SCAN": "under 1e-24"}, "in_HSE06": {"coupling_eV_per_u½Å": 0.0027, "coupling_taken_at": "S_O–Sn_Hf(-1)", "Sommerfeld_factor_at_300_K": 30.0}}, "agreement_between_methods": {"the_level_lies": {"in the gap's upper half": "HSE06, DD-r²SCAN, HISS and r²SCAN"}, "the_lower_barrier_on_the_curves_is": {"the electron's": "HSE06, DD-r²SCAN, HISS and r²SCAN"}, "the_electron's_capture_is": {"inverted": "HSE06, DD-r²SCAN, HISS and r²SCAN"}, "the_hole's_capture_is": {"inverted": "HSE06, DD-r²SCAN, HISS and r²SCAN"}, "range_of_λ_among_the_hybrids_as_percent_of_its_mean": 11}, "atoms_in_HSE06": {"orbital_that_takes_the_carrier": "By Löwdin's projections at x = 0.5 and one k-point, which can make like atoms differ, it has 47% on Sn1 (mostly s), 9% on S1 (mostly p) and 6% on O3 (mostly p), and 2% on the half of the atoms that is furthest from the defect.", "bonds_and_near_distances_that_change_most_Å_from_-1_to_-2": ["Hf3–S1 3.094 → 2.889", "O3–Sn1 2.190 → 2.377", "Sn1–S1 2.503 → 2.649", "O5–Sn1 2.462 → 2.573", "O4–Sn1 2.450 → 2.556", "O2–Sn1 2.078 → 2.158"], "columns": "atom | place at x = 0, in Å from the defect's middle | move to x = 1, in Å | moments at x = 0 and 1, in μB | Bader charges likewise", "nearest_atoms": ["Sn1 | -0.17 -0.20 -1.23 | 0.01 0.01 0.01 | 0.37 0.00 | 1.98 1.50", "S1 | 0.17 0.20 1.23 | -0.03 -0.07 0.18 | 0.11 0.00 | -1.12 -1.19", "O1 | 1.62 -1.17 -0.90 | 0.09 0.02 0.03 | 0.04 0.00 | -1.35 -1.36", "O2 | 0.89 1.46 -1.91 | 0.01 0.11 0.00 | 0.06 0.00 | -1.35 -1.35", "O3 | -0.98 -1.63 -2.67 | -0.09 -0.09 -0.11 | 0.09 0.00 | -1.38 -1.39", "Hf1 | -0.94 2.28 1.51 | 0.00 -0.02 0.00 | 0.01 0.00 | 2.66 2.65", "Hf2 | 2.41 -0.64 1.03 | -0.02 0.00 0.01 | 0.02 0.00 | 2.66 2.65", "O4 | -1.52 -1.80 0.04 | -0.07 -0.06 0.04 | 0.04 0.00 | -1.39 -1.38", "O5 | -1.51 1.01 -2.90 | -0.05 0.06 -0.08 | 0.05 0.00 | -1.39 -1.40", "O6 | -2.08 1.22 -0.06 | -0.04 0.04 0.04 | 0.03 0.00 | -1.39 -1.39", "O7 | 1.17 -2.26 1.63 | 0.01 -0.04 -0.01 | 0.00 0.00 | -1.36 -1.36", "O8 | -0.17 1.66 3.54 | -0.04 0.06 0.07 | 0.01 0.00 | -1.36 -1.36", "Hf3 | -1.16 -0.06 4.01 | 0.02 0.00 -0.02 | 0.01 0.00 | 2.76 2.74"]}, "curves_in_HSE06": {"columns": "x | Q in u½Å | the cell's energy in eV above its own minimum, of S_O–Sn_Hf(-1) | of S_O–Sn_Hf(-2). Brackets mark a point that the curve leaves out, as one charge's electrons are changing their state there or before it, and a dash one that wasn't obtained.", "points": ["-1.86 | -3.91 | 2.522 | –", "-1.31 | -2.75 | 1.370 | (3.177)", "-0.86 | -1.80 | 0.599 | (2.290)", "-0.42 | -0.88 | 0.144 | 1.429", "0.00 | 0.00 | 0.000 | 0.731", "0.25 | 0.52 | 0.050 | 0.416", "0.50 | 1.05 | 0.196 | 0.186", "0.75 | 1.57 | 0.436 | 0.047", "1.00 | 2.10 | 0.765 | 0.000", "1.43 | 3.01 | 1.532 | 0.141", "1.89 | 3.97 | 2.608 | 0.599", "2.37 | 4.97 | 3.960 | 1.399", "2.86 | 6.01 | (5.575) | 2.600"]}, "host_crystal": {"primitive_cell_Å": ["5.1136 0.0000 -0.0068", "0.0000 5.1816 0.0000", "-0.8647 0.0000 5.2237"], "supercell_matrix": [[-1, 2, -1], [1, 2, 1], [2, -1, -1]], "nearest_image_Å": 12.4, "means_over_directions_in_r²SCAN": {"optical_permittivity": 4.55, "static_permittivity": 17.6, "mean_longitudinal_optical_phonon_meV": 83}, "masses_of_one_band_and_valley_in_HSE06": {"electron": {"density_of_states": 1.6, "harmonic_mean": 1.3}, "hole": {"density_of_states": 3.1, "harmonic_mean": 2.7}}}, "notes_on_the_results": {"notes_with_values_in_HSE06_unless_they_name_another_method": ["This S_O–Sn_Hf(-1) lies 0.13 eV above the lowest that was found at that charge, and so is metastable. The level between the two charges' lowest states is at 4.29 eV from the valence band's edge.", "S_O–Sn_Hf(-1) is never the lowest charge (a negative U), by at least 0.32 eV: 0 and -2 are equal at 4.61 eV from the valence band's edge."]}, "run_times": ["HSE06 relaxation and search for lower electronic states in our DFT code, 4 runs (144 atoms): 30 to 52 s each on one H100.", "HSE06 in our DFT code: both charges' relaxations, the points of both curves, and the searches for lower electronic states (144 atoms): 250 s on one H100.", "HSE06 relaxation of the perfect supercell, and band edges in the primitive cell, in our DFT code (144 atoms): 19 s on one H200.", "HSE06 electron–phonon couplings with the band edges in our DFT code (144 atoms): 156 s on one H100.", "DD-r²SCAN in our DFT code: both charges' relaxations, the points of both curves, and the searches for lower electronic states (144 atoms): 324 s on one H100.", "DD-r²SCAN relaxation of the perfect supercell, and band edges in the primitive cell, in our DFT code (144 atoms): 17 s on one H200.", "HISS in our DFT code: both charges' relaxations, the points of both curves, and the searches for lower electronic states (144 atoms): 307 s on one H100.", "HISS relaxation of the perfect supercell, and band edges in the primitive cell, in our DFT code (144 atoms): 49 s on one H200.", "r²SCAN in our DFT code: both charges' relaxations, the points of both curves, and the searches for lower electronic states (144 atoms): 1,110 s on 32 vCPUs (Intel Xeon 6975P-C).", "r²SCAN relaxation of the perfect supercell, and band edges in the primitive cell, in our DFT code (144 atoms): 20 s on 32 vCPUs (AMD EPYC)."]}